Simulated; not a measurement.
{"material": "amorphous SiO₂/largely crystalline HfO₂ with an oxide layer of 50% Ca and 50% Ta", "family": "dipole layers between amorphous silica and largely crystalline hafnia", "design": {"dopant": "Ta", "codopant": "Ca", "share": 50}, "added_cations_1e14_per_cm2": {"Ca": 3.63, "Ta": 3.63}, "method": "Learned potentials made this structure. NEP89 quenched the two films, and PET-MAD relaxed them, and then, with every mass set to 25 u, melted the middle of the stack at 5000 K, held it at 3200 K for 4.5 ps, cooled it to 1400 K in 9 ps and then to 100 K, and relaxed it. r²SCAN at 500 eV (PAW, Γ point, dipole correction) then relaxed it for up to 12 steps, towards 0.12 eV/Å. Atoms tagged 0 stayed where the potentials put them, and those tagged 2 moved as one body. The undoped stacks' and crystalline oxides' values were calculated beforehand in the DFT code, with the same PAW files. A threshold shift is the vacuum step of a blank, which is the same stack with a layer of HfO₂, less this stack's.", "check_against_measurements": "This method missed its check: for six elements, differences between mean shifts were 0.32 V off, where 0.25 was allowed and predicting no change gives 0.44. That supports a large change's direction, and not its size. The other quantities are unchecked. No measured shift was compared for Ca.", "limits": "There is no silicon channel, gate metal or fixed charge, and the layer was put at the interface by hand. The potentials have no explicit long-range electrostatics. PET-MAD's energies favour large dipoles more than r²SCAN's do, so it probably exaggerates differences between layers. The slab's free faces can set its gap. The melt's height is fixed by an assumed volume for each oxide, which the added thickness mostly repeats.", "note": "This is one small glass. Its step scatters from glass to glass by 0.6 to 1.2 V, depending on the layer, so only the mean of many is a prediction. A state's shares are as the DFT code divides it among the atoms, and another division would give other shares.", "zero_of_the_shifts": "The blank only adds HfO₂ to HfO₂, which should shift nothing, yet its vacuum step lies 0.26 ± 0.05 V from that of the stack with no layer, for an unknown cause. So the zero of these shifts is unsure by about that much, and those from the blank were mostly more negative than the measured ones.", "threshold_shift_of_all_cells_V": {"mean": -0.554, "standard_error": 0.076, "cells": 128, "mean_from_the_stack_with_no_layer": -0.289}, "r2SCAN": {"vacuum_step_hafnia_less_silica_eV": 0.496, "slab_gap_eV": 3.036, "highest_filled_state_shares": {"O": 0.96, "Si": 0.0, "Hf": 0.04, "Ta": 0.0, "Ca": 0.0}, "lowest_empty_state_shares": {"O": 0.59, "Si": 0.36, "Hf": 0.0, "Ta": 0.01, "Ca": 0.04}, "threshold_shift_V": -1.599, "largest_force_left_eV_per_angstrom": 0.688, "dopants": {"Ca": {"effective_coordination_number": 4.28, "oxygen_bond_angstrom": 2.347, "share_of_its_oxygens_on_Si": 0.47, "share_of_its_oxygens_on_Hf": 0.6}, "Ta": {"effective_coordination_number": 5.23, "oxygen_bond_angstrom": 1.94, "share_of_its_oxygens_on_Si": 0.11, "share_of_its_oxygens_on_Hf": 0.74}}, "Si_O_Si_bridges": 43, "oxygens_on_one_Si": 9, "O_O_bonds": 0}, "structure_from_the_learned_potentials": {"cell_angstrom": [10.5, 10.5, 29.0], "elements": "O Si O Si O O Si Si O Si O Si O O O O Si O O O O Si Si O O O Si O O O O O Si O O O O Si O O O O Si O O Si Si Si O O O Si O O Si O O O O O O Si Si O O O O O Si Si Si Si O O O O O Hf O Hf O Hf O O O O Hf O O O Hf O O O Hf Hf O O O O O Hf O O O Hf O O O O O Hf Hf Hf Hf Hf Hf O O Hf O O O O Hf Hf O Hf O O Hf O Hf O O O O Hf Hf Hf O O O O O Ta O O O Ta O Ca O Ca Ta O O O O Ca Ca O O O O Ta", "tags": "1100011110000011101010000110011010101000100101000000110010011111111111001212111211112212122112111112212212221221121221222122121222221111221212111111111111111111111111", "positions_angstrom": [[2.068, 9.68, 13.128], [6.919, 2.079, 11.158], [5.775, 4.204, 5.434], [0.482, 7.724, 6.078], [7.397, 4.171, 7.444], [2.662, 3.663, 9.868], [5.421, 10.189, 10.693], [4.431, 7.51, 11.5], [9.241, 5.772, 12.214], [7.151, 4.893, 5.997], [1.87, 5.605, 8.313], [2.647, 4.184, 8.323], [4.549, 8.046, 6.335], [10.038, 4.964, 7.309], [6.927, 2.552, 9.58], [6.73, 3.193, 12.337], [6.561, 6.407, 9.66], [0.224, 9.252, 5.533], [7.586, 7.687, 9.63], [6.677, 8.81, 7.448], [5.686, 1.068, 11.474], [1.114, 0.074, 5.986], [10.056, 5.0, 5.678], [2.691, 8.866, 8.238], [0.391, 0.531, 7.354], [1.273, 6.875, 14.455], [2.927, 4.062, 11.369], [0.072, 7.45, 7.653], [1.223, 1.496, 5.204], [10.255, 5.865, 9.858], [10.15, 9.221, 12.408], [8.544, 4.627, 5.173], [2.824, 9.195, 9.774], [0.797, 4.043, 5.197], [0.464, 1.211, 11.928], [3.434, 2.932, 5.489], [6.694, 10.126, 9.678], [5.918, 7.465, 6.966], [4.088, 4.281, 7.588], [10.306, 6.548, 5.195], [3.523, 7.081, 12.721], [8.363, 1.619, 7.539], [0.286, 5.98, 8.334], [9.645, 3.505, 10.876], [2.669, 10.062, 6.039], [5.345, 3.601, 13.12], [9.507, 0.617, 8.161], [7.537, 9.067, 8.794], [5.611, 6.534, 8.259], [2.092, 7.518, 6.026], [8.942, 9.605, 8.266], [4.738, 3.371, 6.391], [8.332, 1.369, 11.554], [9.977, 1.254, 9.553], [7.131, 2.637, 7.929], [1.788, 3.089, 7.451], [7.643, 5.221, 10.037], [5.706, 2.26, 7.162], [6.842, 6.506, 6.029], [5.756, 5.028, 13.79], [3.981, 10.319, 9.96], [9.77, 1.88, 11.004], [5.361, 5.881, 15.192], [1.855, 4.574, 12.35], [4.422, 3.885, 11.748], [3.281, 7.761, 10.363], [5.334, 8.875, 11.629], [1.461, 9.665, 10.52], [1.004, 10.139, 12.027], [9.108, 5.069, 10.783], [1.808, 2.898, 5.813], [3.081, 8.616, 6.673], [8.685, 2.845, 19.165], [2.031, 9.089, 23.823], [8.937, 7.968, 19.49], [5.532, 9.086, 23.819], [3.767, 0.383, 18.153], [0.154, 6.994, 19.696], [7.154, 0.103, 18.307], [3.782, 2.689, 23.385], [1.963, 0.253, 20.075], [3.796, 1.742, 19.621], [0.644, 7.914, 17.703], [4.45, 2.743, 14.104], [3.784, 4.159, 21.994], [7.284, 4.157, 22.003], [5.356, 4.44, 18.328], [2.04, 6.646, 23.767], [3.742, 5.685, 18.291], [0.281, 4.162, 22.006], [7.281, 2.684, 23.389], [9.404, 7.772, 14.974], [5.727, 2.725, 19.426], [9.031, 6.645, 23.774], [3.808, 7.069, 19.711], [0.377, 1.535, 19.669], [5.424, 0.252, 20.15], [5.757, 8.108, 19.696], [1.99, 5.565, 20.146], [2.035, 3.837, 23.815], [7.286, 1.432, 21.803], [2.872, 8.169, 14.52], [3.79, 6.687, 21.808], [0.274, 1.436, 21.808], [1.708, 5.067, 16.541], [5.534, 5.276, 22.291], [0.279, 9.407, 22.009], [7.285, 6.685, 21.812], [5.507, 10.48, 16.405], [3.78, 9.407, 22.002], [9.03, 3.836, 23.823], [0.369, 6.516, 16.3], [2.05, 4.374, 18.49], [3.783, 7.938, 23.395], [2.047, 9.406, 18.188], [0.281, 7.94, 23.402], [9.032, 5.277, 22.298], [1.965, 8.094, 19.834], [5.533, 1.393, 23.755], [7.282, 7.937, 23.399], [3.781, 1.432, 21.803], [9.153, 0.471, 20.225], [7.284, 9.404, 22.004], [5.533, 6.643, 23.768], [0.186, 1.73, 16.379], [0.28, 2.689, 23.393], [5.525, 5.548, 20.115], [5.533, 0.021, 22.286], [0.284, 6.688, 21.817], [9.03, 9.088, 23.827], [2.03, 0.024, 22.292], [5.529, 3.835, 23.815], [7.427, 6.741, 19.716], [3.883, 6.482, 15.249], [6.472, 7.06, 14.95], [9.243, 5.366, 16.126], [2.03, 1.397, 23.759], [9.03, 0.024, 22.292], [7.373, 1.423, 19.71], [2.035, 5.278, 22.293], [2.038, 2.803, 19.936], [9.028, 1.394, 23.766], [2.381, 9.339, 16.058], [9.04, 5.559, 20.29], [1.769, 2.256, 15.442], [5.493, 9.649, 18.387], [3.844, 8.433, 18.178], [7.435, 5.141, 18.257], [5.486, 6.416, 10.883], [9.329, 9.382, 14.158], [4.648, 9.147, 14.382], [3.627, 0.882, 15.495], [8.987, 2.854, 16.431], [8.173, 5.736, 14.221], [6.165, 9.022, 15.437], [0.03, 5.483, 18.296], [6.39, 8.298, 17.19], [0.602, 0.455, 17.886], [5.612, 4.802, 16.346], [0.91, 6.714, 12.246], [2.644, 4.265, 14.775], [7.51, 9.755, 14.25], [3.69, 3.178, 18.055], [10.081, 0.209, 15.111], [0.425, 3.025, 18.044], [9.095, 4.175, 17.801]]}, "structure_after_r2SCAN": {"cell_angstrom": [10.5, 10.5, 29.0], "elements": "O Si O Si O O Si Si O Si O Si O O O O Si O O O O Si Si O O O Si O O O O O Si O O O O Si O O O O Si O O Si Si Si O O O Si O O Si O O O O O O Si Si O O O O O Si Si Si Si O O O O O Hf O Hf O Hf O O O O Hf O O O Hf O O O Hf Hf O O O O O Hf O O O Hf O O O O O Hf Hf Hf Hf Hf Hf O O Hf O O O O Hf Hf O Hf O O Hf O Hf O O O O Hf Hf Hf O O O O O Ta O O O Ta O Ca O Ca Ta O O O O Ca Ca O O O O Ta", "tags": "1100011110000011101010000110011010101000100101000000110010011111111111001212111211112212122112111112212212221221121221222122121222221111221212111111111111111111111111", "positions_angstrom": [[2.212, 9.873, 12.952], [6.958, 2.177, 11.18], [5.775, 4.204, 5.434], [0.482, 7.724, 6.078], [7.397, 4.171, 7.444], [2.669, 3.688, 9.866], [5.48, 10.248, 10.682], [4.45, 7.572, 11.511], [9.265, 5.78, 12.248], [7.151, 4.893, 5.997], [1.87, 5.605, 8.313], [2.647, 4.184, 8.323], [4.549, 8.046, 6.335], [10.038, 4.964, 7.309], [6.955, 2.578, 9.573], [6.716, 3.356, 12.281], [6.559, 6.423, 9.673], [0.224, 9.252, 5.533], [7.588, 7.696, 9.624], [6.677, 8.81, 7.448], [5.768, 1.116, 11.476], [1.114, 0.074, 5.986], [10.056, 5.0, 5.678], [2.691, 8.866, 8.238], [0.391, 0.531, 7.354], [1.388, 7.23, 14.385], [2.881, 4.198, 11.351], [0.072, 7.45, 7.653], [1.223, 1.496, 5.204], [10.23, 5.97, 9.842], [10.214, 9.547, 12.353], [8.544, 4.627, 5.173], [2.874, 9.292, 9.75], [0.797, 4.043, 5.197], [0.614, 1.453, 11.836], [3.434, 2.932, 5.489], [6.754, 10.169, 9.669], [5.918, 7.465, 6.966], [4.088, 4.281, 7.588], [10.306, 6.548, 5.195], [3.542, 7.13, 12.716], [8.363, 1.619, 7.539], [0.286, 5.98, 8.334], [9.699, 3.6, 10.743], [2.669, 10.062, 6.039], [5.36, 3.85, 13.076], [9.507, 0.617, 8.161], [7.537, 9.067, 8.794], [5.611, 6.534, 8.259], [2.092, 7.518, 6.026], [8.942, 9.605, 8.266], [4.738, 3.371, 6.391], [8.403, 1.541, 11.627], [9.938, 1.226, 9.567], [7.131, 2.637, 7.929], [1.788, 3.089, 7.451], [7.649, 5.254, 10.055], [5.706, 2.26, 7.162], [6.842, 6.506, 6.029], [5.797, 5.29, 13.687], [4.072, 10.38, 9.884], [9.825, 1.997, 10.967], [5.488, 6.163, 15.129], [1.785, 4.787, 12.25], [4.376, 4.05, 11.736], [3.284, 7.877, 10.396], [5.38, 8.923, 11.584], [1.508, 9.854, 10.415], [1.094, 10.353, 11.927], [9.13, 5.151, 10.79], [1.808, 2.898, 5.813], [3.081, 8.616, 6.673], [8.406, 3.445, 18.758], [2.134, 9.672, 23.692], [9.043, 8.568, 19.437], [5.634, 9.67, 23.688], [3.906, 0.867, 18.041], [0.238, 7.561, 19.602], [7.154, 0.692, 18.078], [3.885, 3.272, 23.254], [2.092, 0.782, 19.945], [3.894, 2.256, 19.512], [0.736, 8.481, 17.669], [4.53, 3.028, 14.114], [3.887, 4.742, 21.863], [7.387, 4.74, 21.872], [5.481, 4.93, 18.25], [2.143, 7.229, 23.636], [3.858, 6.138, 18.178], [0.384, 4.744, 21.875], [7.384, 3.268, 23.258], [9.72, 8.598, 15.162], [5.73, 3.276, 19.403], [9.134, 7.228, 23.643], [3.901, 7.564, 19.59], [0.53, 2.036, 19.542], [5.531, 0.776, 20.01], [5.82, 8.671, 19.635], [2.095, 6.109, 20.0], [2.138, 4.42, 23.684], [7.389, 2.015, 21.672], [3.01, 8.539, 14.46], [3.893, 7.27, 21.678], [0.377, 2.018, 21.677], [1.757, 5.55, 16.464], [5.637, 5.859, 22.16], [0.382, 9.99, 21.878], [7.388, 7.268, 21.681], [5.499, 10.671, 16.215], [3.883, 9.99, 21.871], [9.133, 4.419, 23.692], [0.474, 7.099, 16.253], [2.14, 4.878, 18.366], [3.886, 8.521, 23.264], [2.167, 9.898, 18.084], [0.384, 8.523, 23.271], [9.135, 5.86, 22.168], [2.091, 8.639, 19.748], [5.636, 1.976, 23.624], [7.385, 8.52, 23.268], [3.884, 2.015, 21.672], [9.241, 1.135, 20.041], [7.387, 9.987, 21.874], [5.636, 7.226, 23.637], [0.251, 2.347, 16.253], [0.383, 3.272, 23.262], [5.636, 6.11, 19.989], [5.636, 0.604, 22.155], [0.387, 7.271, 21.686], [9.133, 9.671, 23.696], [2.133, 0.607, 22.161], [5.632, 4.418, 23.684], [7.507, 7.349, 19.564], [4.026, 6.794, 15.249], [6.678, 7.251, 14.928], [9.291, 6.113, 16.061], [2.133, 1.98, 23.628], [9.133, 0.607, 22.162], [7.41, 1.95, 19.554], [2.138, 5.86, 22.162], [2.146, 3.33, 19.797], [9.131, 1.977, 23.635], [2.507, 9.715, 15.928], [9.115, 6.104, 20.119], [1.845, 2.839, 15.379], [5.595, 10.114, 18.26], [3.946, 8.892, 18.049], [7.474, 5.819, 18.082], [5.469, 6.464, 10.858], [9.428, 9.984, 14.101], [4.884, 9.177, 14.247], [3.779, 1.674, 15.821], [9.142, 3.641, 16.092], [8.187, 5.531, 14.274], [6.328, 9.245, 15.376], [0.12, 6.058, 18.185], [6.587, 8.7, 17.197], [0.809, 1.032, 17.711], [5.757, 5.034, 16.236], [0.937, 6.955, 12.257], [2.683, 4.88, 14.679], [7.58, 10.175, 14.233], [3.763, 3.621, 17.853], [10.082, 0.986, 14.874], [0.363, 3.57, 18.026], [9.136, 4.837, 17.649]]}, "run_times": ["melt and quench of 2 cells with the learned potential PET-MAD, 64 runs (166 atoms): 2,098 to 5,606 s each on 4 vCPUs (AMD EPYC, Intel Xeon).", "r²SCAN relaxation, 128 runs (166 atoms): 123 to 838 s each on 16 vCPUs (AMD EPYC, Intel Xeon).", "HSE06 single point, 4 runs (166 atoms): 647 to 908 s each on 16 vCPUs (AMD EPYC, Intel Xeon)."]}